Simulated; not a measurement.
{"material": "amorphous SiO₂/largely crystalline HfO₂ with an oxide layer of 75% Pm and 25% Sn", "family": "dipole layers between amorphous silica and largely crystalline hafnia", "design": {"dopant": "Sn", "codopant": "Pm", "share": 75}, "added_cations_1e14_per_cm2": {"Pm": 5.44, "Sn": 1.81}, "method": "Learned potentials made this structure. NEP89 quenched the two films, and PET-MAD relaxed them, and then, with every mass set to 25 u, melted the middle of the stack at 5000 K, held it at 3200 K for 4.5 ps, cooled it to 1400 K in 9 ps and then to 100 K, and relaxed it. r²SCAN in our DFT code at 500 eV (PAW, Γ point, dipole correction) then relaxed it for up to 12 steps, towards 0.12 eV/Å. Atoms tagged 0 stayed where the potentials put them, and those tagged 2 moved as one body. The undoped stacks' and crystalline oxides' values were calculated beforehand in our DFT code, with the same PAW files. A threshold shift is the vacuum step of a blank, which is the same stack with a layer of HfO₂, less this stack's. The learned potential is poor for open 4f shells, so it melted La in place of Pm, and only the DFT relaxation tells the two apart. There Pm is trivalent, with its 4f electrons held in the core, so their levels are left out of the gap.", "check_against_measurements": "This method missed its check: for six elements, differences between mean shifts were 0.32 V off, where 0.25 was allowed and predicting no change gives 0.44. That supports a large change's direction, and not its size. The other quantities are unchecked. No measured shift was compared for Pm. No measured shift was compared for Sn.", "limits": "There is no silicon channel, gate metal or fixed charge, and the layer was put at the interface by hand. The potentials have no explicit long-range electrostatics. PET-MAD's energies favour large dipoles more than r²SCAN's do, so it probably exaggerates differences between layers. The slab's free faces can set its gap. The melt's height is fixed by an assumed volume for each oxide, which the added thickness mostly repeats.", "note": "This is one small glass. Its step scatters from glass to glass by 0.6 to 1.2 V, depending on the layer, so only the mean of many is a prediction. A state's shares are as our DFT code divides it among the atoms, and another division would give other shares.", "caution": "Some of these results are doubtful; see the notes after them.", "zero_of_the_shifts": "The blank only adds HfO₂ to HfO₂, which should shift nothing, yet its vacuum step lies 0.26 ± 0.05 V from that of the stack with no layer, for an unknown cause. So the zero of these shifts is unsure by about that much, and those from the blank were mostly more negative than the measured ones.", "threshold_shift_of_all_cells_V": {"mean": -0.425, "standard_error": 0.08, "cells": 123, "mean_from_the_stack_with_no_layer": -0.168}, "r2SCAN": {"vacuum_step_hafnia_less_silica_eV": -0.552, "slab_gap_eV": 1.95, "highest_filled_state_shares": {"Si": 0.0, "O": 0.94, "Hf": 0.06, "Pm": 0.0, "Sn": 0.0}, "lowest_empty_state_shares": {"Si": 0.02, "O": 0.54, "Hf": 0.04, "Pm": 0.0, "Sn": 0.4}, "threshold_shift_V": -0.608, "largest_force_left_eV_per_angstrom": 0.388, "dopants": {"Pm": {"effective_coordination_number": 6.04, "oxygen_bond_angstrom": 2.42, "share_of_its_oxygens_on_Si": 0.39, "share_of_its_oxygens_on_Hf": 0.64}, "Sn": {"effective_coordination_number": 4.44, "oxygen_bond_angstrom": 2.005, "share_of_its_oxygens_on_Si": 0.11, "share_of_its_oxygens_on_Hf": 0.89}}, "Si_O_Si_bridges": 43, "oxygens_on_one_Si": 10, "O_O_bonds": 0}, "structure_from_the_learned_potentials": {"cell_angstrom": [10.5, 10.5, 30.0], "elements": "Si Si O O Si O Si O Si Si O O O O O O Si O O Si O O Si O O O O O Si O O O O Si O O Si Si O O Si O Si Si O O Si Si O O O O O O Si O O O O O O O Si O O Si O Si Si O O Si O O O O O O Hf O Hf O O O Hf O O O O O O O Hf O O Hf O O O Hf O Hf Hf Hf Hf O Hf O Hf Hf O Hf O O O O O Hf O O Hf Hf O O Hf Hf O O O O O O O O O Hf Hf O O O Hf O Hf Hf O O O Pm O O Pm Sn Sn O O Pm O Pm O O Pm O Pm O O", "tags": "010100001110000111011110010011111110011000011100010101100011100111101110222111122111211111221222111121221221211221212112212121111211122211211112111111111111111111111", "positions_angstrom": [[4.026, 0.804, 6.329], [7.32, 1.565, 12.536], [7.85, 9.579, 5.483], [8.558, 7.633, 12.322], [6.425, 9.243, 6.241], [7.815, 1.216, 8.697], [9.622, 6.257, 6.158], [5.628, 2.714, 8.976], [1.321, 9.607, 11.244], [2.673, 2.683, 11.047], [9.304, 3.77, 12.194], [0.784, 2.546, 5.638], [5.471, 4.987, 5.689], [0.204, 5.222, 5.458], [9.85, 6.064, 7.777], [3.155, 6.638, 11.483], [7.179, 2.517, 9.469], [1.8, 9.913, 9.706], [6.724, 6.075, 7.75], [7.036, 5.536, 9.24], [10.255, 4.38, 9.804], [3.484, 3.942, 10.335], [0.083, 4.227, 11.373], [9.876, 7.841, 5.811], [8.093, 5.905, 5.649], [2.448, 9.776, 12.386], [2.8, 4.302, 5.577], [1.184, 4.244, 7.651], [8.067, 4.278, 13.113], [7.298, 2.158, 11.021], [1.486, 6.251, 9.429], [2.43, 1.818, 9.683], [6.093, 0.53, 12.656], [4.67, 4.01, 9.252], [5.579, 5.188, 9.92], [3.598, 0.368, 7.862], [8.024, 10.09, 8.606], [1.653, 6.676, 11.018], [2.859, 10.489, 14.988], [4.524, 2.376, 6.173], [1.084, 0.961, 5.941], [5.212, 10.276, 5.857], [9.383, 9.387, 6.053], [7.735, 8.081, 11.028], [8.606, 0.768, 13.017], [3.499, 2.48, 12.391], [1.238, 4.073, 6.039], [2.177, 0.593, 8.651], [4.113, 4.438, 7.83], [4.23, 3.392, 15.645], [6.049, 7.687, 5.842], [0.865, 8.066, 11.201], [2.629, 0.649, 5.46], [8.173, 9.356, 10.056], [5.979, 9.459, 13.041], [6.734, 9.429, 7.843], [9.28, 9.691, 7.658], [1.032, 0.646, 7.529], [7.756, 4.043, 9.174], [1.19, 3.085, 11.574], [1.737, 6.646, 17.134], [10.432, 10.447, 5.36], [4.257, 4.004, 6.272], [7.665, 6.774, 10.026], [7.009, 5.278, 12.43], [10.123, 0.248, 13.332], [6.287, 8.53, 11.704], [0.467, 5.274, 8.671], [2.95, 9.273, 13.849], [8.697, 5.228, 14.28], [4.528, 9.111, 13.571], [6.55, 6.152, 6.156], [5.625, 9.841, 23.828], [8.091, 8.422, 22.486], [3.076, 9.965, 23.942], [9.537, 3.023, 19.657], [10.195, 9.411, 14.233], [0.315, 1.311, 21.942], [4.241, 10.262, 16.542], [0.098, 9.993, 23.985], [9.927, 1.418, 23.632], [3.46, 4.673, 18.214], [0.333, 8.234, 21.933], [7.424, 7.996, 18.418], [9.694, 4.756, 23.499], [2.663, 5.128, 14.122], [7.02, 8.949, 14.2], [8.049, 6.511, 20.627], [4.349, 0.017, 19.991], [0.398, 4.825, 21.918], [3.187, 6.622, 23.869], [8.115, 4.57, 22.315], [2.828, 1.175, 19.271], [0.691, 3.081, 23.778], [8.56, 6.448, 23.96], [6.847, 10.026, 22.259], [2.325, 7.96, 14.538], [10.458, 8.714, 18.057], [5.41, 5.265, 21.747], [4.853, 3.389, 17.488], [5.655, 1.366, 22.023], [7.021, 9.173, 16.376], [4.33, 8.305, 23.38], [2.02, 3.077, 22.253], [7.408, 6.884, 13.9], [2.843, 8.332, 21.966], [1.732, 10.028, 22.335], [7.79, 7.224, 15.946], [4.382, 1.118, 23.632], [10.41, 1.194, 19.881], [4.754, 7.113, 18.953], [9.752, 8.097, 23.537], [0.5, 6.508, 23.841], [5.568, 8.312, 21.642], [2.92, 4.87, 22.025], [8.543, 10.46, 16.685], [5.908, 1.809, 24.64], [4.264, 5.439, 19.901], [1.6, 10.306, 20.287], [8.778, 3.028, 24.341], [7.056, 6.397, 22.442], [8.086, 4.396, 20.098], [8.166, 0.938, 22.911], [0.135, 6.774, 19.556], [4.45, 5.006, 23.534], [5.467, 8.889, 19.528], [0.855, 4.186, 16.078], [5.483, 6.474, 14.103], [6.898, 10.185, 20.305], [3.606, 3.082, 23.703], [5.056, 8.396, 16.272], [8.812, 5.116, 18.222], [1.729, 2.701, 20.194], [5.679, 6.834, 23.816], [2.86, 1.214, 22.111], [1.814, 6.532, 22.271], [5.995, 1.532, 19.858], [9.38, 10.036, 20.121], [6.138, 4.361, 24.32], [7.117, 2.828, 20.882], [1.711, 7.829, 18.668], [6.272, 4.908, 19.175], [9.195, 8.124, 19.619], [6.967, 2.875, 23.401], [0.392, 1.354, 14.249], [2.537, 6.515, 20.157], [6.01, 0.445, 15.659], [4.504, 5.157, 12.513], [2.785, 9.442, 17.821], [6.537, 2.278, 18.028], [0.692, 6.093, 14.797], [7.593, 1.801, 16.175], [7.206, 6.09, 17.615], [4.369, 2.693, 19.644], [5.845, 10.064, 17.964], [3.97, 6.355, 15.92], [5.87, 5.075, 16.619], [0.444, 10.197, 16.306], [0.141, 0.074, 11.761], [0.698, 5.632, 11.92], [0.733, 4.488, 18.338], [7.219, 2.912, 13.468], [2.323, 2.763, 14.62], [0.911, 1.287, 18.148], [3.672, 1.538, 17.427]]}, "structure_after_r2SCAN": {"cell_angstrom": [10.5, 10.5, 30.0], "elements": "Si Si O O Si O Si O Si Si O O O O O O Si O O Si O O Si O O O O O Si O O O O Si O O Si Si O O Si O Si Si O O Si Si O O O O O O Si O O O O O O O Si O O Si O Si Si O O Si O O O O O O Hf O Hf O O O Hf O O O O O O O Hf O O Hf O O O Hf O Hf Hf Hf Hf O Hf O Hf Hf O Hf O O O O O Hf O O Hf Hf O O Hf Hf O O O O O O O O O Hf Hf O O O Hf O Hf Hf O O O Pm O O Pm Sn Sn O O Pm O Pm O O Pm O Pm O O", "tags": "010100001110000111011110010011111110011000011100010101100011100111101110222111122111211111221222111121221221211221212112212121111211122211211112111111111111111111111", "positions_angstrom": [[4.026, 0.804, 6.329], [7.445, 1.49, 12.353], [7.85, 9.579, 5.483], [8.478, 7.512, 12.24], [6.425, 9.243, 6.241], [7.815, 1.216, 8.697], [9.622, 6.257, 6.158], [5.628, 2.714, 8.976], [1.389, 9.588, 11.057], [2.689, 2.666, 11.07], [9.334, 3.727, 12.158], [0.784, 2.546, 5.638], [5.471, 4.987, 5.689], [0.204, 5.222, 5.458], [9.85, 6.064, 7.777], [3.152, 6.577, 11.487], [7.192, 2.546, 9.41], [1.834, 9.778, 9.522], [6.724, 6.075, 7.75], [7.058, 5.506, 9.198], [10.234, 4.397, 9.804], [3.524, 3.898, 10.349], [0.103, 4.252, 11.353], [9.876, 7.841, 5.811], [8.093, 5.905, 5.649], [2.644, 9.773, 12.059], [2.8, 4.302, 5.577], [1.184, 4.244, 7.651], [8.187, 4.227, 13.151], [7.353, 2.36, 11.016], [1.485, 6.236, 9.444], [2.413, 1.736, 9.768], [6.187, 0.514, 12.311], [4.686, 4.016, 9.248], [5.625, 5.16, 9.931], [3.598, 0.368, 7.862], [8.024, 10.09, 8.606], [1.664, 6.675, 11.018], [2.809, 10.678, 14.639], [4.524, 2.376, 6.173], [1.084, 0.961, 5.941], [5.212, 10.276, 5.857], [9.383, 9.387, 6.053], [7.72, 8.039, 10.928], [8.725, 0.673, 12.748], [3.483, 2.509, 12.44], [1.238, 4.073, 6.039], [2.177, 0.593, 8.651], [4.113, 4.438, 7.83], [4.708, 3.638, 14.9], [6.049, 7.687, 5.842], [0.869, 8.074, 11.199], [2.629, 0.649, 5.46], [8.219, 9.344, 10.045], [6.011, 9.467, 12.796], [6.734, 9.429, 7.843], [9.28, 9.691, 7.658], [1.032, 0.646, 7.529], [7.788, 4.031, 9.057], [1.23, 3.153, 11.554], [1.803, 6.861, 16.664], [10.432, 10.447, 5.36], [4.257, 4.004, 6.272], [7.732, 6.721, 9.971], [6.938, 5.014, 12.557], [10.309, 0.389, 13.072], [6.229, 8.515, 11.483], [0.467, 5.274, 8.671], [2.985, 9.396, 13.577], [8.802, 5.214, 14.253], [4.611, 9.366, 13.567], [6.55, 6.152, 6.156], [5.909, 10.133, 23.167], [8.374, 8.714, 21.825], [3.359, 10.257, 23.28], [9.907, 3.369, 19.068], [10.496, 9.53, 13.907], [0.624, 1.652, 21.283], [4.4, 10.473, 15.986], [0.382, 10.285, 23.323], [10.21, 1.71, 22.97], [3.738, 5.028, 17.47], [0.597, 8.549, 21.256], [7.626, 8.412, 17.929], [9.978, 5.048, 22.838], [2.748, 5.225, 14.056], [7.103, 8.96, 13.894], [8.18, 6.793, 19.922], [4.559, 0.319, 19.307], [0.686, 5.115, 21.248], [3.47, 6.914, 23.208], [8.399, 4.862, 21.654], [3.075, 1.533, 18.615], [0.974, 3.373, 23.117], [8.843, 6.74, 23.298], [7.13, 10.318, 21.597], [2.445, 8.08, 14.312], [10.562, 9.009, 17.562], [5.71, 5.499, 21.09], [5.172, 3.806, 16.767], [5.938, 1.658, 21.362], [7.289, 9.352, 15.945], [4.614, 8.597, 22.719], [2.304, 3.369, 21.591], [7.348, 6.81, 13.785], [3.126, 8.624, 21.304], [2.015, 10.32, 21.674], [8.056, 7.453, 15.629], [4.666, 1.41, 22.971], [10.67, 1.486, 19.269], [5.182, 7.256, 18.477], [10.036, 8.389, 22.875], [0.783, 6.8, 23.179], [5.813, 8.635, 20.956], [3.204, 5.162, 21.364], [8.746, 10.904, 15.969], [6.191, 2.101, 23.979], [4.493, 5.598, 19.314], [1.85, 10.64, 19.624], [9.061, 3.32, 23.679], [7.34, 6.689, 21.781], [8.368, 4.605, 19.488], [8.449, 1.23, 22.25], [0.298, 7.069, 19.087], [4.733, 5.298, 22.873], [5.682, 9.177, 18.884], [0.952, 4.302, 15.813], [5.379, 6.74, 13.725], [7.123, 10.421, 19.644], [3.89, 3.374, 23.042], [5.379, 8.642, 16.131], [9.029, 5.408, 17.68], [2.067, 3.089, 19.505], [5.962, 7.126, 23.155], [3.144, 1.506, 21.45], [2.097, 6.824, 21.61], [6.249, 1.736, 19.145], [9.586, 10.416, 19.604], [6.422, 4.653, 23.659], [7.498, 2.944, 20.071], [1.814, 8.098, 18.153], [6.48, 5.016, 18.546], [9.39, 8.461, 19.2], [7.251, 3.167, 22.74], [0.448, 1.563, 14.001], [2.772, 6.736, 19.458], [6.129, 0.583, 14.955], [4.462, 5.044, 12.526], [3.0, 9.579, 17.229], [6.972, 2.761, 17.16], [0.797, 6.175, 14.55], [7.488, 1.836, 15.534], [7.364, 6.418, 17.298], [4.701, 2.998, 18.864], [6.145, 10.631, 17.394], [4.047, 6.72, 15.593], [6.141, 5.536, 16.011], [0.703, 10.408, 15.878], [0.345, 0.228, 11.521], [0.657, 5.669, 11.945], [0.95, 4.842, 17.984], [7.531, 2.702, 13.648], [2.438, 2.922, 14.632], [1.19, 1.544, 17.513], [3.861, 1.83, 16.689]]}, "notes_on_the_results": {"known_limit": "Where our DFT code holds a lanthanide's 4f shell in the core, it uses pslibrary's PAW files with an added f projector. That projector was set by agreement with VASP, so a repeat in VASP isn't wholly independent. "}, "run_times": ["melt and quench of 2 cells with the learned potential PET-MAD, 64 runs (165 atoms): 2,199 to 6,314 s each on 4 vCPUs (AMD EPYC, Intel Xeon).", "r²SCAN relaxation in our DFT code, 126 runs (165 atoms): 157 to 1,215 s each on 16 vCPUs (AMD EPYC, Intel Xeon).", "HSE06 single point in our DFT code, 4 runs (165 atoms): 413 to 1,012 s each on 16 vCPUs (AMD EPYC, Intel Xeon)."]}